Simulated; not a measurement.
{"formula": "Tl2PuO2F4", "space_group": "C2/m", "property": "band gap", "method": {"name": "HSE06, without phonons or spin–orbit coupling", "program": "dft", "known_error": "We have no test on such magnets, and in our tests on four magnetic dioxides of actinides HSE06 missed the measured gap by 0.3 eV on average."}, "notes": ["The least direct gap is taken within one spin.", "HSE06's band edges were sought on its k-mesh, at points where the ground state's bands lie at or near their edges, and where its own levels pointed to a narrower gap. So a place that symmetry doesn't fix is usually taken from those bands, and is only rough.", "Spin–orbit coupling, which is left out, splits a partly filled f shell, and may change this gap markedly.", "Coordinates of k are in the reciprocal axes of the conventional cell.", "The remaining notes are on the crystal's structure and ground state.", "A partly filled 5f shell has several states in r²SCAN, and a calculation can end in one that is up to 0.1 eV per atom above the lowest, with another gap and another ranking of the magnetic orders.", "r²SCAN puts the filled 5f levels of plutonium too high and the empty ones too low, so the real gap may be much wider than r²SCAN's, as it was by 1.5 to 2 eV in our tests of three dioxides.", "r²SCAN can choose the wrong magnetic order, or give one to a crystal that really has none."], "caution": "The crystal's structure or ground state is in some doubt; see the notes after the results.", "values": {"band_gap_eV": 3.15, "gap_type": "between opposite spins", "valence_top_at": "zone-boundary point k = (1, 0, −0.5)", "conduction_bottom_at": "near k = (0, 0.53, 0)", "least_direct_gap_eV": 3.27, "least_direct_gap_at": "zone-boundary point k = (1, 0, −0.5)", "band_gap_with_spin_orbit_eV": null}, "structure": {"cell": {"a": 10.521, "b": 6.439, "c": 4.694, "beta": 90.36}, "sites": [["Tl", "4i", 0.3405, 0, 0.6808], ["Pu", "2a", 0, 0, 0], ["O", "4i", 0.1305, 0, 0.2387], ["F", "8j", 0.0975, 0.2536, 0.7719]], "relaxed_in": "r²SCAN", "starting_structure": "a calculated one from the Alexandria database"}, "ground_state": {"method": "r²SCAN", "program": "dft", "energy_above_hull_meV_per_atom": 29, "band_gap_eV": 1.65, "band_gap_with_spin_orbit_eV": 1.57, "magnetic_order": "ferromagnetic", "kind_of_order_is_decided_in_this_method": false}, "notes_on_the_results": {"notes": ["The valence top is in the minority spin, and the conduction bottom in the other.", "HSE06 with spin–orbit coupling isn't set up here for magnets. The change that the coupling makes in r²SCAN would leave a gap of 3.07 eV, but what it does to this partly filled shell there needn't hold in HSE06.", "The remaining notes are on the crystal's structure and ground state.", "The ground state's moments on plutonium are the spins alone, without the orbital moments that spin–orbit coupling brings. The real moments on plutonium, and their order, may be quite different, or they may vanish.", "The magnetic order is undecided, since the lowest states are too close to rank with confidence."]}, "run_times": {"this_property": ["HSE06 single point with band energies, 2 runs (9 atoms, 50 k-points, bands at 6 k-points, spin-polarised): 95 s to 2.9 min each on 16 vCPUs.", "PBEsol+U single point, 3 runs (9 atoms, 18 k-points, spin-polarised): 7 to 22 s each on 4 vCPUs (Intel Xeon), summing to 36 s.", "PBEsol+U search for the lowest filling of the orbitals (9 atoms, 18 k-points, spin-polarised, light settings): 46 s on 4 vCPUs (Intel Xeon).", "Together these used 77 vCPU-minutes."]}}